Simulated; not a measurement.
{"material": "amorphous SiO₂/largely crystalline HfO₂ with an oxide layer of 75% Li and 25% Mo", "family": "dipole layers between amorphous silica and largely crystalline hafnia", "design": {"dopant": "Mo", "codopant": "Li", "share": 75}, "added_cations_1e14_per_cm2": {"Li": 5.44, "Mo": 1.81}, "method": "Learned potentials made this structure. NEP89 quenched the two films, and PET-MAD relaxed them, and then, with every mass set to 25 u, melted the middle of the stack at 5000 K, held it at 3200 K for 4.5 ps, cooled it to 1400 K in 9 ps and then to 100 K, and relaxed it. r²SCAN at 500 eV (PAW, Γ point, dipole correction) then relaxed it for up to 12 steps, towards 0.12 eV/Å. Atoms tagged 0 stayed where the potentials put them, and those tagged 2 moved as one body. The undoped stacks' and crystalline oxides' values were calculated beforehand in the DFT code, with the same PAW files. A threshold shift is the vacuum step of a blank, which is the same stack with a layer of HfO₂, less this stack's.", "check_against_measurements": "This method missed its check: for six elements, differences between mean shifts were 0.32 V off, where 0.25 was allowed and predicting no change gives 0.44. That supports a large change's direction, and not its size. The other quantities are unchecked. No measured shift was compared for Li. No measured shift was compared for Mo.", "limits": "There is no silicon channel, gate metal or fixed charge, and the layer was put at the interface by hand. The potentials have no explicit long-range electrostatics. PET-MAD's energies favour large dipoles more than r²SCAN's do, so it probably exaggerates differences between layers. The slab's free faces can set its gap. The melt's height is fixed by an assumed volume for each oxide, which the added thickness mostly repeats.", "note": "This is one small glass. Its step scatters from glass to glass by 0.6 to 1.2 V, depending on the layer, so only the mean of many is a prediction. A state's shares are as the DFT code divides it among the atoms, and another division would give other shares.", "zero_of_the_shifts": "The blank only adds HfO₂ to HfO₂, which should shift nothing, yet its vacuum step lies 0.26 ± 0.05 V from that of the stack with no layer, for an unknown cause. So the zero of these shifts is unsure by about that much, and those from the blank were mostly more negative than the measured ones.", "threshold_shift_of_all_cells_V": {"mean": -0.818, "standard_error": 0.082, "cells": 128, "mean_from_the_stack_with_no_layer": -0.553}, "r2SCAN": {"vacuum_step_hafnia_less_silica_eV": -0.905, "slab_gap_eV": 2.22, "highest_filled_state_shares": {"Si": 0.05, "O": 0.93, "Hf": 0.0, "Mo": 0.0, "Li": 0.01}, "lowest_empty_state_shares": {"Si": 0.02, "O": 0.35, "Hf": 0.0, "Mo": 0.61, "Li": 0.01}, "threshold_shift_V": -0.336, "largest_force_left_eV_per_angstrom": 0.069, "dopants": {"Li": {"effective_coordination_number": 2.89, "oxygen_bond_angstrom": 1.933, "share_of_its_oxygens_on_Si": 0.67, "share_of_its_oxygens_on_Hf": 0.44}, "Mo": {"effective_coordination_number": 3.91, "oxygen_bond_angstrom": 1.78, "share_of_its_oxygens_on_Si": 0.33, "share_of_its_oxygens_on_Hf": 0.44}}, "Si_O_Si_bridges": 41, "oxygens_on_one_Si": 15, "O_O_bonds": 0}, "structure_from_the_learned_potentials": {"cell_angstrom": [10.5, 10.5, 28.0], "elements": "Si Si O O O O Si Si O Si Si Si O O Si O O O O O Si Si Si O Si Si O O Si Si O Si O O O O O Si Si O O O O O O O O O O O Si O Si O O O Si O O O Si O O O O O O O O Si Si O O O O O Hf Hf Hf O O O Hf O O O O O Hf O Hf O Hf O O O O Hf O O Hf O Hf Hf Hf O O Hf Hf O Hf O O O O O Hf O O O O O Hf Hf Hf O Hf O Hf O O O O O O Hf O O O O O Hf O Hf O O O O O Mo Mo Li Li Li Li O Li Li O O O", "tags": "11101110100010000010101010011111000100001110011001001010010111100110010111211111121212222121212112221222111211222212111221212112221111222222112111111111111111111", "positions_angstrom": [[0.766, 1.859, 10.415], [8.555, 1.102, 9.174], [2.056, 5.799, 9.511], [2.651, 1.291, 7.07], [1.629, 0.663, 9.662], [6.758, 1.714, 12.172], [1.127, 8.642, 12.102], [8.625, 1.405, 5.961], [7.727, 9.669, 12.072], [2.862, 2.906, 7.001], [1.826, 6.92, 8.354], [10.411, 3.842, 5.911], [6.215, 5.246, 14.718], [6.499, 3.457, 7.234], [7.624, 4.631, 7.278], [4.256, 3.054, 6.079], [7.015, 5.874, 6.454], [8.949, 10.359, 5.538], [1.571, 7.326, 12.908], [7.37, 8.236, 5.412], [8.731, 9.091, 10.939], [3.783, 0.12, 7.108], [2.648, 4.268, 9.839], [3.461, 9.398, 6.077], [7.278, 0.404, 13.02], [7.291, 8.768, 8.619], [8.755, 1.414, 7.604], [6.387, 4.238, 10.856], [8.899, 4.704, 12.665], [7.766, 3.82, 10.066], [4.654, 3.074, 13.182], [6.404, 6.33, 13.502], [2.096, 7.242, 5.208], [6.136, 8.044, 7.729], [7.091, 1.838, 5.475], [3.003, 0.945, 13.292], [9.135, 4.276, 6.824], [0.604, 6.722, 5.695], [6.324, 7.329, 6.265], [3.176, 3.6, 8.459], [0.61, 1.533, 12.023], [10.122, 8.405, 11.441], [7.458, 2.279, 9.645], [7.843, 4.937, 8.842], [9.776, 2.42, 5.329], [7.738, 8.064, 10.051], [1.534, 8.475, 8.816], [1.421, 3.504, 6.494], [3.222, 7.095, 7.53], [10.362, 5.244, 13.034], [3.409, 7.758, 6.052], [8.639, 8.682, 7.66], [8.219, 7.663, 15.17], [4.869, 7.239, 5.543], [2.319, 9.128, 11.076], [10.0, 7.893, 5.43], [8.78, 8.806, 6.011], [9.882, 2.052, 9.656], [7.026, 10.352, 8.867], [8.927, 4.056, 11.173], [1.473, 0.856, 13.272], [6.923, 7.694, 14.227], [1.473, 3.307, 10.351], [5.224, 0.85, 6.883], [3.758, 9.966, 8.569], [8.569, 3.656, 13.872], [3.807, 4.348, 10.955], [0.204, 5.249, 5.074], [0.657, 6.54, 7.312], [2.323, 9.713, 9.537], [5.748, 2.313, 6.362], [9.198, 10.311, 10.006], [0.724, 5.906, 19.217], [1.518, 2.743, 19.176], [7.847, 2.53, 22.92], [9.557, 8.341, 14.455], [7.299, 7.962, 18.325], [5.622, 4.389, 18.717], [4.158, 7.631, 18.848], [1.578, 6.122, 15.686], [5.924, 2.468, 19.235], [2.598, 6.035, 22.914], [7.122, 0.652, 15.826], [10.289, 2.533, 22.863], [7.45, 4.46, 17.677], [7.849, 6.029, 22.915], [2.591, 9.534, 22.918], [10.243, 7.786, 20.906], [8.994, 7.782, 22.493], [2.298, 7.416, 18.054], [6.407, 9.53, 21.393], [0.896, 0.864, 17.218], [8.995, 0.779, 22.495], [5.774, 0.118, 17.04], [7.52, 4.277, 21.104], [8.958, 0.551, 16.74], [7.879, 8.558, 16.451], [3.741, 0.781, 22.493], [4.993, 0.78, 20.908], [7.522, 0.778, 21.107], [0.329, 6.619, 14.334], [4.994, 7.779, 20.906], [3.741, 7.783, 22.49], [3.744, 4.282, 22.495], [9.814, 0.564, 18.733], [6.33, 9.468, 19.357], [0.649, 1.276, 14.63], [1.158, 6.035, 21.387], [10.202, 10.153, 15.432], [6.247, 6.176, 19.358], [6.407, 6.029, 21.392], [7.521, 7.781, 21.105], [4.993, 4.28, 20.91], [10.245, 0.781, 20.907], [0.879, 9.662, 19.311], [10.29, 6.034, 22.86], [1.889, 5.448, 17.496], [0.917, 9.772, 13.274], [3.596, 1.571, 17.749], [2.271, 7.786, 21.099], [2.272, 0.784, 21.102], [5.474, 7.67, 17.483], [6.406, 2.527, 21.393], [7.638, 4.286, 15.609], [1.155, 9.535, 21.388], [8.894, 9.273, 18.859], [5.07, 0.493, 18.795], [10.285, 9.535, 22.863], [1.158, 2.534, 21.39], [2.596, 2.534, 22.919], [3.686, 9.55, 18.845], [0.34, 8.812, 16.786], [5.259, 6.523, 12.453], [6.789, 2.539, 15.789], [5.032, 9.53, 22.861], [8.994, 4.279, 22.491], [5.038, 2.53, 22.867], [5.04, 6.034, 22.866], [7.843, 9.53, 22.926], [2.272, 4.283, 21.104], [3.855, 5.15, 18.192], [9.402, 4.476, 18.795], [10.244, 4.28, 20.905], [0.026, 7.902, 18.654], [8.554, 0.591, 14.08], [6.111, 0.132, 14.112], [9.215, 2.454, 18.953], [7.76, 5.88, 12.616], [8.869, 6.64, 18.518], [5.257, 2.882, 11.609], [2.006, 2.254, 17.566], [3.596, 5.93, 12.148], [6.458, 6.277, 10.972], [5.441, 0.656, 9.322], [9.677, 2.127, 13.691], [2.356, 3.556, 16.459], [2.095, 9.437, 17.811], [4.53, 1.197, 14.032], [4.469, 1.686, 10.643], [8.85, 6.155, 15.379], [0.069, 4.337, 17.301]]}, "structure_after_r2SCAN": {"cell_angstrom": [10.5, 10.5, 28.0], "elements": "Si Si O O O O Si Si O Si Si Si O O Si O O O O O Si Si Si O Si Si O O Si Si O Si O O O O O Si Si O O O O O O O O O O O Si O Si O O O Si O O O Si O O O O O O O O Si Si O O O O O Hf Hf Hf O O O Hf O O O O O Hf O Hf O Hf O O O O Hf O O Hf O Hf Hf Hf O O Hf Hf O Hf O O O O O Hf O O O O O Hf Hf Hf O Hf O Hf O O O O O O Hf O O O O O Hf O Hf O O O O O Mo Mo Li Li Li Li O Li Li O O O", "tags": "11101110100010000010101010011111000100001110011001001010010111100110010111211111121212222121212112221222111211222212111221212112221111222222112111111111111111111", "positions_angstrom": [[0.704, 1.882, 10.37], [8.524, 1.138, 9.168], [2.043, 5.803, 9.508], [2.651, 1.291, 7.07], [1.572, 0.684, 9.618], [6.72, 1.859, 12.129], [1.098, 8.753, 12.102], [8.625, 1.405, 5.961], [7.654, 9.805, 12.048], [2.862, 2.906, 7.001], [1.826, 6.92, 8.354], [10.411, 3.842, 5.911], [6.05, 5.466, 14.664], [6.499, 3.457, 7.234], [7.624, 4.631, 7.278], [4.256, 3.054, 6.079], [7.015, 5.874, 6.454], [8.949, 10.359, 5.538], [1.515, 7.428, 12.898], [7.37, 8.236, 5.412], [8.681, 9.183, 10.96], [3.783, 0.12, 7.108], [2.615, 4.274, 9.824], [3.461, 9.398, 6.077], [7.169, 0.544, 12.984], [7.291, 8.768, 8.619], [8.755, 1.414, 7.604], [6.314, 4.287, 10.792], [8.767, 4.846, 12.665], [7.718, 3.834, 10.07], [4.646, 3.168, 13.203], [6.263, 6.505, 13.419], [2.096, 7.242, 5.208], [6.136, 8.044, 7.729], [7.091, 1.838, 5.475], [2.867, 1.176, 13.188], [9.135, 4.276, 6.824], [0.604, 6.722, 5.695], [6.324, 7.329, 6.265], [3.176, 3.6, 8.459], [0.454, 1.563, 11.958], [10.073, 8.508, 11.483], [7.411, 2.294, 9.631], [7.843, 4.937, 8.842], [9.776, 2.42, 5.329], [7.73, 8.114, 10.073], [1.532, 8.475, 8.816], [1.421, 3.504, 6.494], [3.222, 7.095, 7.53], [10.211, 5.444, 13.012], [3.409, 7.758, 6.052], [8.639, 8.682, 7.66], [8.032, 7.9, 15.109], [4.869, 7.239, 5.543], [2.295, 9.201, 11.068], [10.0, 7.893, 5.43], [8.78, 8.806, 6.011], [9.834, 2.134, 9.61], [7.026, 10.352, 8.867], [8.83, 4.09, 11.222], [1.348, 0.98, 13.228], [6.786, 7.891, 14.093], [1.451, 3.311, 10.336], [5.224, 0.85, 6.883], [3.758, 9.966, 8.569], [8.447, 3.842, 13.906], [3.745, 4.387, 10.968], [0.204, 5.249, 5.074], [0.657, 6.54, 7.312], [2.298, 9.743, 9.516], [5.748, 2.313, 6.362], [9.188, 10.379, 10.015], [0.446, 6.222, 19.201], [1.269, 3.083, 19.171], [7.552, 2.865, 22.9], [9.387, 8.588, 14.443], [7.031, 8.277, 18.285], [5.362, 4.718, 18.689], [3.9, 7.946, 18.825], [1.323, 6.424, 15.694], [5.627, 2.801, 19.21], [2.302, 6.37, 22.894], [6.888, 0.886, 15.785], [9.994, 2.868, 22.843], [7.189, 4.768, 17.64], [7.554, 6.364, 22.895], [2.295, 9.869, 22.898], [9.947, 8.121, 20.886], [8.698, 8.117, 22.473], [2.031, 7.725, 18.054], [6.112, 9.865, 21.373], [0.587, 1.214, 17.185], [8.699, 1.114, 22.475], [5.519, 0.448, 17.01], [7.225, 4.612, 21.083], [8.696, 0.802, 16.718], [7.623, 8.794, 16.375], [3.446, 1.116, 22.473], [4.698, 1.115, 20.888], [7.227, 1.113, 21.087], [0.142, 6.861, 14.28], [4.698, 8.114, 20.886], [3.446, 8.118, 22.47], [3.448, 4.617, 22.475], [9.534, 0.875, 18.704], [6.051, 9.788, 19.334], [0.511, 1.449, 14.559], [0.862, 6.37, 21.367], [9.978, 10.423, 15.431], [5.964, 6.516, 19.331], [6.112, 6.364, 21.372], [7.226, 8.116, 21.085], [4.698, 4.615, 20.89], [9.949, 1.116, 20.887], [0.6, 9.998, 19.288], [9.995, 6.369, 22.84], [1.64, 5.762, 17.497], [0.897, 9.876, 13.275], [3.284, 1.831, 17.729], [1.976, 8.12, 21.079], [1.977, 1.119, 21.082], [5.198, 8.011, 17.442], [6.111, 2.862, 21.373], [7.454, 4.518, 15.588], [0.859, 9.87, 21.368], [8.611, 9.58, 18.819], [4.793, 0.812, 18.765], [9.99, 9.87, 22.842], [0.862, 2.868, 21.37], [2.301, 2.869, 22.899], [3.426, 9.86, 18.841], [0.095, 9.115, 16.802], [5.133, 6.649, 12.34], [6.596, 2.778, 15.727], [4.737, 9.865, 22.84], [8.699, 4.614, 22.47], [4.743, 2.865, 22.847], [4.744, 6.369, 22.846], [7.547, 9.865, 22.906], [1.977, 4.618, 21.083], [3.602, 5.488, 18.183], [9.133, 4.796, 18.774], [9.948, 4.614, 20.885], [-0.239, 8.217, 18.646], [8.411, 0.761, 14.07], [5.966, 0.293, 14.044], [8.946, 2.773, 18.922], [7.611, 5.996, 12.544], [8.595, 6.951, 18.488], [5.157, 2.983, 11.595], [1.722, 2.581, 17.554], [3.442, 6.054, 12.144], [6.357, 6.31, 10.915], [5.461, 0.676, 9.4], [9.533, 2.29, 13.588], [2.132, 3.883, 16.464], [1.848, 9.75, 17.798], [4.367, 1.343, 14.006], [4.442, 1.704, 10.677], [8.658, 6.393, 15.323], [-0.182, 4.621, 17.296]]}, "run_times": ["melt and quench of 2 cells with the learned potential PET-MAD, 64 runs (161 atoms): 2,026 to 5,312 s each on 4 vCPUs (AMD EPYC, Intel Xeon).", "r²SCAN relaxation, 128 runs (161 atoms): 101 to 1,311 s each on 16 vCPUs (AMD EPYC, Intel Xeon).", "HSE06 single point, 4 runs (161 atoms): 416 to 1,036 s each on 16 vCPUs (AMD EPYC, Intel Xeon)."]}